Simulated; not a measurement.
{"formula": "Cs2CaCu3F12", "space_group": "R-3m", "property": "band gap", "method": {"name": "HSE06, without phonons or spin–orbit coupling", "program": "dft", "known_error": "In our tests HSE06 and r²SCAN disagreed on which magnets are half-metals, as on Co₂MnSi and Co₂FeSi, and we have no test of one spin's gap against measurement."}, "notes": ["HSE06 exaggerates a metal's splitting of the spins, and can make a half-metal of one that really has no such gap, or no moments.", "The calculation keeps the crystal's symmetry, so it could miss a gap that needs orbitals or charges to order, or atoms to pair.", "The remaining notes are on the crystal's structure and ground state.", "Without a U, r²SCAN can turn an insulating oxide or halide with moments into a metal.", "r²SCAN can give a metal moments that are too large, or that the real one lacks, and can choose the wrong order."], "caution": "The crystal's structure or ground state is in some doubt; see the notes after the results.", "values": {"band_gap_eV": 0.0, "gap_of_one_spin_eV": 2.16}, "structure": {"cell": {"a": 7.372, "c": 17.993}, "sites": [["Cs", "6c", 0, 0, 0.3849], ["Ca", "3a", 0, 0, 0], ["Cu", "9d", 0.5, 0, 0.5], ["F", "18h", 0.1273, 0.8727, 0.1734], ["F", "18h", 0.1527, 0.8473, 0.9372]], "relaxed_in": "r²SCAN", "starting_structure": "a calculated one from the Alexandria database"}, "ground_state": {"method": "r²SCAN", "program": "dft", "energy_above_hull_meV_per_atom": 0, "band_gap_eV": 0.0, "magnetic_order": "ferrimagnetic", "kind_of_order_is_decided_in_this_method": false}, "notes_on_the_results": {"notes": ["The bands touch, cross or nearly do, so any gap is under 0.05 eV.", "The band edges aren't followed once the gap has closed, so how far the bands overlap or have crossed is unknown.", "It is a half-metal in HSE06: the majority spin has a gap of 2.16 eV, with the Fermi level about 2.0 eV above the gap's lower edge.", "In r²SCAN it isn't a half-metal.", "The remaining notes are on the crystal's structure and ground state.", "The magnetic order is undecided, since the lowest states are too close to rank with confidence.", "A non-collinear magnetic order, of which none was calculated, is likely to be lower.", "In its magnetic order, a distortion strains the crystal by up to 1.0% and shifts atoms by up to 0.03 Å, which is averaged out in the structure that is given.", "The ground state's Fermi level lies about 0.5 eV above a gap of about 0.5 eV, with 1 electron between them for every 18 atoms."]}, "run_times": {"this_property": ["HSE06 single point with band energies, 2 runs (18 atoms, 60 k-points, bands at 6 k-points, spin-polarised): 90 s to 2.7 min each on 16 vCPUs (Intel Xeon).", "PBEsol+U single point, 2 runs (18 atoms, 2×2×2 k-mesh, spin-polarised): 13 to 26 s each on 4 vCPUs (Intel Xeon).", "PBEsol+U search for the lowest filling of the orbitals (18 atoms, 2×2×2 k-mesh, spin-polarised, light settings): 2.9 min on 4 vCPUs (Intel Xeon).", "Together these used 82 vCPU-minutes."]}}